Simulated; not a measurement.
{"formula": "La6Rh4Ag", "space_group": "Cmcm", "property": "Bader charges", "method": {"name": "r²SCAN, with Bader's analysis of the density", "program": "our DFT code", "known_error": "In our tests on over 100 crystals, our DFT code's and VASP's mean charges of an element differed by 0.01 e in the median, and by about 0.3 e at most, in perchlorates, where our DFT code's match a calculation with all the electrons."}, "notes": ["Sites are numbered by element in the order of the structure's list, and are given only where an element's atoms differ by 0.05 e or more.", "A Bader charge is not an oxidation state: in a salt it's usually smaller, and in an alloy it also counts how the atoms share the space.", "Our own script averages the atoms' charges, and gives any maximum of the density on a bond between two like atoms of a non-metal or metalloid to those atoms.", "Electrons between the atoms, as in an electride, count as an atom's unless the density has a maximum there."], "structure": {"cell": {"a": 4.203, "b": 13.851, "c": 21.091}, "sites": [["La", "4a", 0, 0, 0], ["La", "4c", 0, 0.1648, 0.25], ["La", "8f", 0, 0.2678, 0.5847], ["La", "8f", 0, 0.4608, 0.155], ["Rh", "8f", 0, 0.1007, 0.1304], ["Rh", "8f", 0, 0.3634, 0.0451], ["Ag", "4c", 0, 0.8429, 0.25]], "relaxed_in": "r²SCAN", "starting_structure": "a calculated one from the Alexandria database"}, "values": {"mean_charges_e": {"La": 1.26, "Rh": -1.56, "Ag": -1.3}, "charges_of_unlike_sites_e": {"La1": 1.36, "La2": 1.16, "La3": 1.33, "La4": 1.18, "Rh1": -1.6, "Rh2": -1.52}, "mean_basin_volumes_Å3": {"La": 25.1, "Rh": 29.8, "Ag": 37.1}}, "ground_state": {"method": "r²SCAN", "program": "our DFT code", "energy_above_hull_meV_per_atom": 39, "magnetic_order": "none"}, "run_times": {"this_property": ["Our DFT code, r²SCAN single point with Bader charges (22 atoms, 160 k-points): 90 s on 16 vCPUs (Intel Xeon)."]}}